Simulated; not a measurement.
{"formula": "CrGeTe3", "space_group": "R-3", "property": "pair of antisites", "of": {"defect": "Cr and Ge on each other's sites", "charge": 0}, "method": {"name": "r²SCAN+rVV10 supercell, relaxed in a fixed cell", "program": "dft", "known_error": "It wasn't checked against measurement; in our tests larger cells changed it by up to 0.52 eV, and may change it by more where the two atoms aren't neighbours or leave their sites."}, "notes": ["Two nearby atoms of unlike elements, from among Cr, Ge and Te, were exchanged in a ferromagnetic supercell of 70 atoms that repeats every 12.6 Å, and all atoms were relaxed in the fixed cell.", "Only the neutral defect was calculated, though in a crystal with a gap a charged one may cost less.", "The values leave out spin–orbit coupling.", "The remaining notes are on the crystal's structure and ground state.", "Without a U, the gap in r²SCAN+rVV10 of a compound with moments on an open d shell can be several times too narrow.", "With spin–orbit coupling a gap in r²SCAN+rVV10 is usually too narrow, so it needn't be nearer the real one than the gap without.", "r²SCAN+rVV10 can choose the wrong magnetic order, or give one to a crystal that really has none."], "values": {"energy_to_exchange_two_nearby_atoms_eV": 1.95}, "structure": {"cell": {"a": 6.875, "c": 20.768}, "sites": [["Cr", "6c", 0, 0, 0.1658], ["Ge", "6c", 0, 0, 0.4427], ["Te", "18f", -0.0029, 0.3671, 0.583]], "relaxed_in": "r²SCAN+rVV10", "starting_structure": "a measured one from the Crystallography Open Database"}, "ground_state": {"method": "r²SCAN+rVV10", "program": "dft", "energy_above_hull_meV_per_atom": 0, "magnetic_order": "ferromagnetic"}, "notes_on_the_results": {"notes": ["The cheapest pair is Cr–Ge (4.14 Å), whose exchange takes 1.95 eV.", "The mean distance to the atoms that were nearest to each site goes from 2.78 to 2.87 Å with Ge on Cr's site (6 Te) and from 2.54 to 2.64 Å with Cr on Ge's site (1 Ge and 3 Te). The distances that shorten by 0.4 Å or more, to under 3.6 Å, are 2 Cr–Te from 4.56 to 3.53 Å and 3 Ge–Te from 3.86 to 3.33 Å. In all, 1 Cr and 1 Ge move by 0.9 to 1.1 Å.", "The exchanged atoms' moments: Cr +3.3 μB, against +3.2 on its own site. Each is counted in a sphere whose size follows the atom's shortest bond, so part of a change can come from that. It changes the crystal's net moment by −0.48 μB. The crystal's gap in r²SCAN+rVV10 is 0.59 eV, and the swap leaves 1.0 electrons in it, about 0.2 eV above the valence band, and 2.0 empty states in it, about 0.3 eV above the valence band.", "A learned potential (PET-OMat) gave DFT its first guesses, and found no other low minimum by pushing the atoms around this pair, leaving aside any in which it goes back. Also relaxed: Cr–Ge (4.15 Å), at the same energy; Ge–Te (2.59 Å), 0.40 eV higher. A further pair was relaxed only with that potential, which puts Cr–Te (2.78 Å) higher, though it can misrank them."]}, "run_times": {"this_property": ["The learned potential PET-OMat, relaxations of a supercell with an antisite pair (70 atoms, 4 defect positions): 42 s on 16 vCPUs (Intel Xeon).", "r²SCAN+rVV10 relaxation in a fixed cell, 4 runs (70 atoms, 2×2×2 k-mesh, spin-polarised): from 2.3 min (5 steps) to 3.6 min (7 steps) on 16 vCPUs (AMD EPYC), summing to 13 min.", "r²SCAN+rVV10 single point, 8 runs (spin-polarised): from 10 s (10 atoms, 189 k-points) to 5.6 min (70 atoms, 3×3×3 k-mesh) on 16 vCPUs (AMD EPYC), summing to 20 min.", "r²SCAN+rVV10 single point (10 atoms, 56 k-points, spin-polarised): 19 s on 4 vCPUs (AMD EPYC).", "Together these used 8.8 vCPU-hours.", "Its runs, timed or not, include those on the perfect crystal."]}}